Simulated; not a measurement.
{"formula": "PdAl", "space_group": "R-3", "property": "relaxed structure and formation energy", "method": {"name": "r²SCAN", "program": "dft", "known_error": "On alloys and other crystals with few anions or none in our tests, it missed measured formation enthalpies by 0.05 eV per atom and volumes by 1.5% on average. Its competing phases and elements may have used one too. Put on one zero, their energies agreed within 0.13 meV per atom in nine of ten, but about one magnetic run in fifty ended in another state."}, "notes": ["A learned potential took the relaxation's first steps, and DFT finished it. No distortion of lower symmetry was looked for, except any that an order of spins or orbitals brings, so the crystal may be unstable against one.", "The hull is built from a list of measured and predicted phases of these elements, in the same method. Most of those were relaxed by a learned potential and then loosely by DFT, which in a few left the potential's cell as it was.", "In our tests the cohesive energies of 22 transition metals missed by 0.4 eV per atom on average, and a compound carries its elements' errors in proportion.", "The states at the Fermi level are averaged over about 0.1 eV.", "A label such as Pd1 counts that element's sites, in the structure's order.", "The formation energy is relative to fcc Pd (ferromagnetic in r²SCAN, unlike the real metal; the moments lower it by about 10 meV per atom) and fcc Al.", "A real form can lie above another if it is made at high pressure or temperature. DFT can also misrank two forms, as r²SCAN puts rutile above anatase, and hcp Co above bcc."], "structure": {"cell": {"a": 15.639, "c": 5.276}, "sites": [["Pd", "3a", 0, 0, 0], ["Pd", "18f", 0.0133, 0.43, 0.3314], ["Pd", "18f", 0.0679, 0.8897, 0.3349], ["Al", "3b", 0, 0, 0.5], ["Al", "18f", 0.014, 0.4296, 0.8317], ["Al", "18f", 0.0688, 0.8889, 0.8334]], "relaxed_in": "r²SCAN", "before_relaxation": {"source": "a calculated one from the Materials Project", "space_group": "R-3", "cell": {"a": 15.635, "c": 5.281}, "sites": [["Pd", "3a", 0, 0, 0], ["Pd", "18f", 0.0132, 0.4299, 0.3316], ["Pd", "18f", 0.0681, 0.8897, 0.3351], ["Al", "3b", 0, 0, 0.5], ["Al", "18f", 0.0141, 0.4296, 0.8319], ["Al", "18f", 0.0688, 0.889, 0.8337]]}}, "values": {"formation_energy_eV_per_atom": -0.92, "energy_above_hull_meV_per_atom": 6, "cohesive_energy_eV_per_atom": 4.77, "band_gap_eV": 0.0, "states_at_fermi_level_per_eV_per_atom": 0.21, "unenhanced_sommerfeld_coefficient_mJ_per_K2_per_mol_of_atoms": 0.49, "density_g_per_cm3": 7.73, "volume_Å3_per_atom": 14.33, "magnetic_order": "none", "dimensions_of_bonding": 3, "is_polar": false, "nearest_neighbours_Å": {"Pd–Al": 2.58}, "neighbours": {"Pd1": "8 Al (6 at 2.61 and 2 at 2.64 Å) and 6 Pd at 3.01 Å", "Pd2": "7 Al at 2.58 to 2.64 Å and 6 Pd (1 at 2.93, 3 at 3.01 and 2 at 3.02 Å)", "Pd3": "7 Al at 2.59 to 2.65 Å and 6 Pd (1 at 2.93, 2 at 3.00 and 3 at 3.01 Å)", "Al1": "8 Pd (6 at 2.59 and 2 at 2.64 Å) and 6 Al at 3.02 Å", "Al2": "7 Pd at 2.59 to 2.64 Å and 6 Al at 2.92 to 3.03 Å", "Al3": "7 Pd at 2.58 to 2.65 Å and 6 Al (1 at 2.92, 2 at 3.00 and 3 at 3.02 Å)"}, "lowest_mixture_of_other_formulas": [{"formula": "Pd5Al6", "space_group": "Immm", "share_of_atoms": 0.733, "formation_energy_eV_per_atom": -0.828, "structure_is_from": "Alexandria"}, {"formula": "Pd5Al3", "space_group": "Pbam", "share_of_atoms": 0.267, "formation_energy_eV_per_atom": -0.853, "structure_is_from": "the Materials Project"}], "energy_above_that_mixture_meV_per_atom": -86}, "measured": ["Measured: density 7.75 g/cm³ (rhombohedral, 298 K, X-ray density, X-ray diffraction).", "Measured on PdAl (phase not stated): formation enthalpy -180 kJ/mol, or -0.95 eV/atom.", "Measured on PdAl (phase not stated): formation enthalpy -180 kJ/mol."], "notes_on_the_results": {"notes": ["The crystal lies 6 meV per atom above another structure of this formula, one from the Materials Project in space group P2_13. That structure has a formation energy of −0.926 eV per atom and 14.4 Å³ per atom, and is listed with 8 atoms in its primitive cell. On its own mesh of k-points, that structure's gap is zero in r²SCAN. The Materials Project or the COD lists a sample in that space group.", "The relaxed crystal is itself among the listed phases, one from the Materials Project, and the Materials Project or the COD lists a sample in its space group.", "No lower state came from starting with parallel spins."]}, "run_times": {"relaxation_and_ground_state": ["r²SCAN single point (26 atoms, 32 k-points, spin-polarised): 26 s on 4 vCPUs (AMD EPYC).", "r²SCAN single point, 4 runs (26 atoms): from 6 s (112 k-points, light settings) to 14 s (250 k-points) on 16 vCPUs (AMD EPYC), summing to 46 s.", "r²SCAN relaxation (26 atoms, 112 k-points, 4 steps): 11 s on 16 vCPUs (AMD EPYC).", "r²SCAN single point with band energies (26 atoms, 128 k-points, bands at 140 k-points): 31 s on 16 vCPUs (AMD EPYC).", "Together these used 25 vCPU-minutes."]}}